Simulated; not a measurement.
{"formula": "Cs4SrF6", "space_group": "R-3c", "property": "relaxed structure and formation energy", "method": {"name": "r²SCAN", "program": "dft", "known_error": "On oxides and halides in our tests, it missed measured formation enthalpies by 0.07 eV per atom and volumes by 1% on average. Its competing phases and elements may have used any of our builds. Put on one zero, their energies agreed within 0.13 meV per atom in nine of ten, but about one magnetic run in fifty ended in another state."}, "notes": ["A learned potential took the relaxation's first steps, and DFT finished it. No distortion of lower symmetry was looked for, except any that an order of spins or orbitals brings, so the crystal may be unstable against one.", "The hull is built from a list of measured and predicted phases of these elements, in the same method. Most of those were relaxed by a learned potential and then loosely by DFT, which in a few left the potential's cell as it was.", "A label such as Cs1 counts that element's sites, in the structure's order.", "The formation energy is relative to bcc Cs, fcc Sr (ferromagnetic in r²SCAN, unlike the real metal; the moments lower that metal by about 8 meV per Sr atom) and F₂ molecules.", "Our list of phases has no other structure of this formula, so none was compared.", "The gap of a halide in r²SCAN is typically 25 to 35% too narrow, by our tests."], "structure": {"cell": {"a": 11.428, "c": 14.395}, "sites": [["Cs", "6a", 0, 0, 0.25], ["Cs", "18e", 0.3588, 0, 0.25], ["Sr", "6b", 0, 0, 0], ["F", "36f", 0.0224, 0.181, 0.402]], "relaxed_in": "r²SCAN", "before_relaxation": {"source": "a guess, made by putting other elements into a known structure and scaling its cell", "space_group": "R-3c", "cell": {"a": 11.649, "c": 14.464}, "sites": [["Cs", "6a", 0, 0, 0.25], ["Cs", "18e", 0.3616, 0, 0.25], ["Sr", "6b", 0, 0, 0], ["F", "36f", 0.021, 0.1722, 0.4063]]}}, "values": {"formation_energy_eV_per_atom": -3.207, "energy_above_hull_meV_per_atom": 27, "cohesive_energy_eV_per_atom": 4.1, "band_gap_eV": 6.42, "gap_is_direct": true, "least_direct_gap_eV": 6.42, "density_g_per_cm3": 4.49, "volume_Å3_per_atom": 24.67, "magnetic_order": "none", "dimensions_of_bonding": 3, "is_polar": false, "nearest_neighbours_Å": {"Sr–F": 2.41, "Cs–F": 2.93}, "neighbours": {"Cs1": "6 F at 2.93 Å [distorted CsF₆ trigonal prism]", "Cs2": "8 F at 3.08 to 3.28 Å", "Sr": "6 F at 2.41 Å [SrF₆ octahedron]", "F": "1 Sr at 2.41 Å and 5 Cs at 2.93 to 3.28 Å"}, "shortest_distances_of_other_pairs_Å": {"Cs–Sr": 3.6}, "lowest_mixture_of_other_formulas": [{"formula": "CsF", "space_group": "Fm-3m", "share_of_atoms": 0.727, "formation_energy_eV_per_atom": -2.856, "structure_is_from": "the Materials Project"}, {"formula": "SrF2", "space_group": "Fm-3m", "share_of_atoms": 0.273, "formation_energy_eV_per_atom": -4.24, "structure_is_from": "the Materials Project"}], "energy_above_that_mixture_meV_per_atom": 27}, "notes_on_the_results": {"notes": ["No moments survive from a start with parallel spins.", "The band gap is direct, at Γ."]}, "run_times": {"relaxation_and_ground_state": ["The learned potential PET-MAD, first guess at the structure, which DFT may not use (22 atoms): 10 s on 4 vCPUs (AMD EPYC).", "r²SCAN single point (22 atoms, 3×3×3 k-mesh, spin-polarised): 20 s on 4 vCPUs (Intel Xeon).", "r²SCAN single point (22 atoms, 108 k-points): 7 s on 16 vCPUs (Intel Xeon).", "r²SCAN relaxation (22 atoms, 3×3×3 k-mesh, 5 steps): 8 s on 16 vCPUs (Intel Xeon).", "r²SCAN single point with band energies (22 atoms, 3×3×3 k-mesh, bands at 27 k-points): 9 s on 16 vCPUs (Intel Xeon).", "r²SCAN single point with band energies (22 atoms, 3×3×3 k-mesh, bands at 3 k-points): 14 s on 4 vCPUs (Intel Xeon).", "Together these used 9.3 vCPU-minutes."]}}